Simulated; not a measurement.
{"formula": "KMnP", "space_group": "P4/nmm", "property": "Bader charges", "method": {"name": "r²SCAN, with Bader's analysis of the density", "program": "our DFT code", "known_error": "In our tests on over 100 crystals, our DFT code's and VASP's mean charges of an element differed by 0.01 e in the median, and by about 0.3 e at most, in perchlorates, where our DFT code's match a calculation with all the electrons."}, "notes": ["A Bader charge is not an oxidation state: in a salt it's usually smaller, and in an alloy it also counts how the atoms share the space.", "Our own script averages the atoms' charges, and gives any maximum of the density on a bond between two like atoms of a non-metal or metalloid to those atoms.", "The remaining notes are on the crystal's structure and ground state.", "r²SCAN can choose the wrong magnetic order, or give one to a crystal that really has none."], "caution": "The crystal's structure or ground state is in some doubt; see the notes after the results.", "values": {"mean_charges_e": {"K": 0.74, "Mn": 0.86, "P": -1.59}, "mean_basin_volumes_Å3": {"K": 22.2, "Mn": 13.6, "P": 32.5}}, "structure": {"origin_choice": 2, "cell": {"a": 4.215, "c": 7.688}, "sites": [["K", "2c", 0.25, 0.25, 0.3531], ["Mn", "2a", 0.75, 0.25, 0], ["P", "2c", 0.25, 0.25, 0.8256]], "relaxed_in": "r²SCAN", "starting_structure": "a measured one from the Crystallography Open Database"}, "ground_state": {"method": "r²SCAN", "program": "our DFT code", "energy_above_hull_meV_per_atom": 0, "magnetic_order": "antiferromagnetic"}, "notes_on_the_results": {"notes": ["The remaining notes are on the crystal's structure and ground state.", "Without a U, the gap in r²SCAN of a compound with moments on an open d shell can be several times too narrow."]}, "run_times": {"this_property": ["Our DFT code, r²SCAN single point with Bader charges (12 atoms, 243 k-points, spin-polarised): 37 s on 4 vCPUs (AMD EPYC)."]}}